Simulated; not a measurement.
{"formula": "MgFe2O4", "space_group": "Cmcm", "property": "dielectric response", "method": {"name": "r²SCAN+U (U = 2.5 eV on Fe) finite displacements for the vibrations and the Born charges, by forces and Berry phases, and HSE06 perturbation theory for the electronic permittivity, at 0 K, in its magnetic order", "program": "dft", "known_error": "In our tests of this method on magnetic insulators in which HSE06 gave a value, most of them with a U, the electronic permittivity was typically 5% from the measured one (12 crystals, whose mean errors reached 10%), and the static one typically 7% (15, many measured at room temperature, whose mean errors reached 21%)."}, "notes": ["Perturbation theory here doesn't take r²SCAN with spin, so the electronic permittivity is HSE06's, on the same structure.", "The indices and the reflectance, at normal incidence, hold well below the gap and above the vibrations, and the polarisability is by Clausius and Mossotti's relation. A single permittivity is a mean over directions, and the single index and the reflectance follow from the mean electronic permittivity. The principal indices are listed lowest first, and the birefringence is their spread.", "Tensors have x along a and y in the plane of a and b, and a Born tensor is that of the atom at its site's listed position, with a row for each direction of the field. An element's sites are numbered in the structure's order.", "The listed frequencies are harmonic, at Γ and transverse, with each degenerate set given once. Stability away from Γ wasn't calculated.", "The remaining notes are on the crystal's structure and ground state.", "In our tests on oxides, the gap in r²SCAN with a U missed measured ones by 0.5 eV on average, and was about as often too wide as too narrow.", "r²SCAN+U can choose the wrong magnetic order, or give one to a crystal that really has none."], "values": {"static_permittivity": 31.9, "electronic_permittivity": 5.12, "ionic_permittivity": 26.8, "refractive_index": 2.26, "principal_refractive_indices": [2.246, 2.251, 2.293], "birefringence": 0.047, "reflectance_below_the_gap": 0.15, "electronic_polarisability_Å3_per_formula_unit": 9.44, "static_permittivity_tensor": [[27.9, 0, 0], [0, 19.0, 0], [0, 0, 48.8]], "electronic_permittivity_tensor": [[5.26, 0, 0], [0, 5.07, 0], [0, 0, 5.04]], "born_charges_e": [{"site": "Mg", "mean": 2.39, "tensor": [[2.17, 0, 0], [0, 2.52, 0], [0, 0, 2.47]]}, {"site": "Fe", "mean": 3.65, "tensor": [[4.04, 0, 0], [0, 3.49, 0.43], [0, 0.58, 3.42]]}, {"site": "O1", "mean": -2.58, "tensor": [[-3.3, 0, 0], [0, -2.63, 0.6], [0, 0.65, -1.82]]}, {"site": "O2", "mean": -2.37, "tensor": [[-1.52, 0, 0], [0, -2.05, 0], [0, 0, -3.54]]}, {"site": "O3", "mean": -2.37, "tensor": [[-2.72, 0, 0], [0, -2.41, 0.23], [0, 0.05, -1.98]]}], "infrared_active_frequencies_cm-1": [81, 159, 173, 216, 271, 289, 294, 340, 357, 362, 384, 391, 406, 472, 527, 585, 599, 627], "permittivity_that_each_adds": [8.68, 0.55, 3.87, 0.49, 1.18, 6.9, 0.1, 0.47, 0.02, 1.92, 1.04, 0.08, 1.17, 0.01, 0.22, 0.0, 0.0, 0.09], "other_optical_frequencies_cm-1": [55, 137, 143, 162, 194, 202, 242, 274, 292, 334, 360, 365, 379, 380, 383, 416, 431, 489, 514, 580, 678], "highest_polar_longitudinal_frequency_cm-1": 710}, "measured": ["Measured on MgFe2O4 (spinel, Fd-3m): refractive index 2.34 (at 589 nm).", "Measured on MgFe2O4 (magnesioferrite, Fd-3m): refractive index 2.39 (at 589 nm).", "Measured on MgFe2O4 (spinel, Fd-3m): refractive index 2.35 (at 589 nm).", "Measured on MgFe2O4 (Fd-3m): static permittivity 9.66 (ceramic, at 6.6 cm wavelength, sintered 1200 C, quenched).", "Measured on MgFe2O4 (Fd-3m): static permittivity 9.66 (298 K, at 4.5 GHz, quenched from 1200 C)."], "structure": {"cell": {"a": 2.89, "b": 9.626, "c": 9.823}, "sites": [["Mg", "4c", 0, 0.1142, 0.25], ["Fe", "8f", 0, 0.368, 0.0754], ["O", "4a", 0, 0, 0], ["O", "4c", 0, 0.4627, 0.25], ["O", "8f", 0, 0.2735, 0.6158]], "relaxed_in": "r²SCAN+U (U = 2.5 eV on Fe)", "starting_structure": "a calculated one from the Open Quantum Materials Database"}, "ground_state": {"method": "r²SCAN+U", "program": "dft", "energy_above_hull_meV_per_atom": 100, "magnetic_order": "antiferromagnetic"}, "notes_on_the_results": {"notes": ["Of the 26.8 that the ions add to the mean permittivity, 8.68 comes from the vibration at 81 cm⁻¹ (kinetic energy 43% O, 30% Fe and 27% Mg), 6.90 from that at 289 cm⁻¹ (72% O, 17% Fe and 10% Mg) and 3.87 from that at 173 cm⁻¹ (41% Fe, 36% Mg and 23% O). The polar vibrations' mean frequency, weighted by what each adds and taken over inverse squares, is 128 cm⁻¹.", "The lowest optical vibration's kinetic energy is 74% Fe and 26% O, and the highest one's 86% O.", "The structure's symmetry forbids piezoelectricity.", "For comparison, the crystal was relaxed again and calculated wholly in PBEsol, with a U of 3.5 eV on Fe. Its volume there is 0.3% smaller. Its gap on the k-mesh is then 1.16 eV. That gives a mean electronic permittivity of 7.00 and a static one of 38.1, with the lowest vibration at 54 cm⁻¹. That relaxation, and any run in PBEsol with phonons or Berry phases, count in this record's times, but not in its values.", "The remaining notes are on the crystal's structure and ground state.", "The crystal lies 100 meV per atom above another structure of this formula, one from the Materials Project in space group P4_122."]}, "run_times": {"this_property": ["r²SCAN+U finite-difference Γ-point phonons with their ground state (28 atoms, 81 k-points, spin-polarised): 20 min on 16 vCPUs (AMD EPYC).", "r²SCAN+U single point with Berry-phase polarisation, 17 runs (28 atoms, 90 k-points, spin-polarised): 79 s to 3.9 min each on 16 vCPUs (AMD EPYC), summing to 49 min.", "HSE06 single point (28 atoms, 20 k-points, spin-polarised): 41 s on 16 vCPUs (AMD EPYC).", "HSE06 DFPT permittivity and Born charges with their ground state (28 atoms, 20 k-points, spin-polarised): 28 min on 32 vCPUs (AMD EPYC).", "PBEsol+U single point (28 atoms, 32 k-points, spin-polarised): 17 s on 4 vCPUs (AMD EPYC).", "PBEsol+U single point (28 atoms, 144 k-points, spin-polarised): 14 s on 16 vCPUs (AMD EPYC).", "PBEsol+U relaxation (28 atoms, 32 k-points, spin-polarised, 5 steps): 16 s on 16 vCPUs (AMD EPYC).", "PBEsol+U single point with band energies, 2 runs (28 atoms, 144 k-points, spin-polarised): 14 s (bands at 9 k-points) and 31 s (bands at 74 k-points) on 16 vCPUs (AMD EPYC).", "PBEsol+U DFPT Γ-point phonons, permittivity and Born charges with their ground state (28 atoms, 96 k-points, 384-point k-mesh for the field's response in a reduced basis, spin-polarised): 52 min on 16 vCPUs (AMD EPYC).", "Together these used 48 vCPU-hours."]}}